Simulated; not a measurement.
{"material": "amorphous Ba₀.₉Al₀.₁O₁.₀₅ on 3C-SiC", "family": "amorphous insulators on silicon, germanium and other cubic channels", "design": {"channel": "3C-SiC", "host": "Ba", "guest": "Al", "share": 0.1, "nitrogen": 0}, "what": "one periodic stack of amorphous Ba₀.₉Al₀.₁O₁.₀₅ and 3C-SiC(001), with two interfaces", "formula": "Al4Ba32C60O58Si70", "method": "A stack is periodic, with two abrupt interfaces on 3C-SiC(001), and has no native oxide, interlayer, hydrogen or fixed charge. Both of the channel's faces end in Si. The insulator has just enough extra anions to take the electrons of the faces' cut bonds. The insulator was melted and quenched between the faces by the learned potential PET-MAD, with every mass set to 25 u, under restraints that keep the channel whole, its back bonds free of anions, the anions apart and the film unpolarised. Then r²SCAN relaxed it for up to about eight steps at one k-point, with the channel's inner planes held, and lined up the two sides by the potentials at their atoms. The insulator's edges are medians over 6 cells of the glass alone, which PET-MAD quenched and r²SCAN relaxed. They are from PBE0 with 1/ε∞ of exact exchange, in one snapshot of PET-MAD's zero-point and 300 K vibrations. The channel's edges are HSE06's at r²SCAN's lattice, with the valence edge raised as spin–orbit coupling raises r²SCAN's. The code is our DFT code, but for the channel's lattice and spin–orbit shift and the glass's ε∞, which are VASP's.", "check_against_measurements": {"summary": "This method failed its check, against internal photoemission from one group on 12 channels and photoemission from seven groups on silicon. Between channels, a change in the insulator's conduction edge over the channel's valence edge was 0.68 eV off (root mean square), where 0.5 was allowed and predicting no change gives 0.70. A change of insulator was 0.69 eV off for electrons, against 0.64, and 0.87 for holes, against 0.92. Without silica, both were about twice as far off as predicting no change. Against internal photoemission, the conduction edges of insulators other than silica lay 0.5 eV too low on silicon, on average, and 0.5 eV too high on germanium. Barriers for holes were 0.7 eV too high on average, and Al₂O₃'s and HfO₂'s on silicon 0.9 to 2.3 eV too high. Nine of the alloy channels weren't compared, SiGe among them. The channel's gap, which the barrier for electrons subtracts, is unchecked, as are the density, the permittivity and the bonds.", "properties": {}}, "caveats": ["The potential feels no long-range field, and it sets where the ions near the interface end up, and so the interface's dipole. Melting eight pairs again in r²SCAN moved their mean barriers by up to 0.7 eV, and the standard errors leave that out.", "A stack has a gap if r²SCAN gives it over 0.3 eV at its one k-point. The others are averaged in, and the mean is unsound if they are the majority.", "By our own rule, a cell is partly crystallised if its cations' strongest Bragg peak is over half a perfect crystal's. Glassy ones have 0.15 to 0.4 of it, and some lie between.", "The hybrid's gaps of these glasses can miss those of real films by about 2 eV either way. Silica's is 9.9 eV against a measured 8.9 (Afanas'ev and Stesmans, 2000)."], "this_stack": {"electron_barrier_ev": 1.319, "hole_barrier_ev": 0.569, "r2scan_gap_at_one_k_point_ev": 2.257}, "mean_of_all_stacks": {"electron_barrier_ev": 1.633, "hole_barrier_ev": 0.257, "percent_with_a_gap": 100.0}, "partly_crystallised": false, "strongest_bragg_peak_of_the_cations": 0.32, "mean_atom_of_the_channel_faces": {"bonds_to_insulator_anions": 2.05, "bonds_to_insulator_cations": 0.0, "bonds_along_the_face": 0.0, "share_with_under_four_bonds": 0.0}, "largest_force_left_ev_angstrom": 0.137, "quench_ps": 14.4, "structure_from_learned_potential": {"lattice_angstrom": [[8.708, 4.354, 0.0], [-4.354, 8.708, 0.0], [0.0, 0.0, 36.017]], "sites_fractional": [["Si", 0.0287, 0.0061, 0.3658], ["Si", 0.3147, 0.1044, 0.3557], ["Si", 0.1972, 0.3988, 0.3562], ["Si", 0.4747, 0.4867, 0.3655], ["Si", 0.3898, 0.7927, 0.3564], ["Si", 0.6683, 0.9078, 0.3698], ["Si", 0.592, 0.1977, 0.3575], ["Si", 0.8969, 0.3022, 0.3745], ["Si", 0.8262, 0.6244, 0.371], ["Si", 0.1131, 0.7038, 0.3598], ["C", 0.2528, 0.25, 0.3286], ["C", 0.3517, 0.9479, 0.3289], ["C", 0.4489, 0.6399, 0.3324], ["C", 0.5419, 0.353, 0.3321], ["C", 0.645, 0.0446, 0.3321], ["C", 0.7523, 0.76, 0.3387], ["C", 0.8485, 0.4575, 0.3399], ["C", 0.9514, 0.1514, 0.3374], ["C", 0.0558, 0.8549, 0.3329], ["C", 0.1519, 0.5534, 0.3299], ["Si", 0.0946, 0.1991, 0.3025], ["Si", 0.1989, 0.901, 0.3005], ["Si", 0.301, 0.5984, 0.3004], ["Si", 0.401, 0.3017, 0.3], ["Si", 0.5025, 0.9983, 0.3003], ["Si", 0.6044, 0.6986, 0.3041], ["Si", 0.7014, 0.4045, 0.305], ["Si", 0.8027, 0.0986, 0.3044], ["Si", 0.8993, 0.8047, 0.304], ["Si", 0.9946, 0.5009, 0.3035], ["C", 0.15, 0.05, 0.272], ["C", 0.45, 0.15, 0.272], ["C", 0.35, 0.45, 0.272], ["C", 0.65, 0.55, 0.272], ["C", 0.55, 0.85, 0.272], ["C", 0.85, 0.95, 0.272], ["C", 0.75, 0.25, 0.272], ["C", 0.05, 0.35, 0.272], ["C", 0.95, 0.65, 0.272], ["C", 0.25, 0.75, 0.272], ["Si", 0.0, 0.0, 0.2418], ["Si", 0.3, 0.1, 0.2418], ["Si", 0.2, 0.4, 0.2418], ["Si", 0.5, 0.5, 0.2418], ["Si", 0.4, 0.8, 0.2418], ["Si", 0.7, 0.9, 0.2418], ["Si", 0.6, 0.2, 0.2418], ["Si", 0.9, 0.3, 0.2418], ["Si", 0.8, 0.6, 0.2418], ["Si", 0.1, 0.7, 0.2418], ["C", 0.25, 0.25, 0.2116], ["C", 0.35, 0.95, 0.2116], ["C", 0.45, 0.65, 0.2116], ["C", 0.55, 0.35, 0.2116], ["C", 0.65, 0.05, 0.2116], ["C", 0.75, 0.75, 0.2116], ["C", 0.85, 0.45, 0.2116], ["C", 0.95, 0.15, 0.2116], ["C", 0.05, 0.85, 0.2116], ["C", 0.15, 0.55, 0.2116], ["Si", 0.1, 0.2, 0.1813], ["Si", 0.2, 0.9, 0.1813], ["Si", 0.3, 0.6, 0.1813], ["Si", 0.4, 0.3, 0.1813], ["Si", 0.5, 1.0, 0.1813], ["Si", 0.6, 0.7, 0.1813], ["Si", 0.7, 0.4, 0.1813], ["Si", 0.8, 0.1, 0.1813], ["Si", 0.9, 0.8, 0.1813], ["Si", 1.0, 0.5, 0.1813], ["C", 0.15, 0.05, 0.1511], ["C", 0.45, 0.15, 0.1511], ["C", 0.35, 0.45, 0.1511], ["C", 0.65, 0.55, 0.1511], ["C", 0.55, 0.85, 0.1511], ["C", 0.85, 0.95, 0.1511], ["C", 0.75, 0.25, 0.1511], ["C", 0.05, 0.35, 0.1511], ["C", 0.95, 0.65, 0.1511], ["C", 0.25, 0.75, 0.1511], ["Si", 0.0, 0.0, 0.1209], ["Si", 0.3, 0.1, 0.1209], ["Si", 0.2, 0.4, 0.1209], ["Si", 0.5, 0.5, 0.1209], ["Si", 0.4, 0.8, 0.1209], ["Si", 0.7, 0.9, 0.1209], ["Si", 0.6, 0.2, 0.1209], ["Si", 0.9, 0.3, 0.1209], ["Si", 0.8, 0.6, 0.1209], ["Si", 0.1, 0.7, 0.1209], ["C", 0.25, 0.25, 0.0907], ["C", 0.35, 0.95, 0.0907], ["C", 0.45, 0.65, 0.0907], ["C", 0.55, 0.35, 0.0907], ["C", 0.65, 0.05, 0.0907], ["C", 0.75, 0.75, 0.0907], ["C", 0.85, 0.45, 0.0907], ["C", 0.95, 0.15, 0.0907], ["C", 0.05, 0.85, 0.0907], ["C", 0.15, 0.55, 0.0907], ["Si", 0.1005, 0.1979, 0.0626], ["Si", 0.2004, 0.8987, 0.0587], ["Si", 0.3004, 0.6025, 0.0611], ["Si", 0.3992, 0.2983, 0.0633], ["Si", 0.4987, 0.9954, 0.0591], ["Si", 0.6041, 0.7022, 0.0586], ["Si", 0.7011, 0.4026, 0.0627], ["Si", 0.8004, 0.0964, 0.0611], ["Si", 0.8998, 0.8011, 0.0573], ["Si", 0.9985, 0.5052, 0.0609], ["C", 0.1488, 0.0551, 0.0301], ["C", 0.4433, 0.1521, 0.0323], ["C", 0.3519, 0.4466, 0.034], ["C", 0.6589, 0.5467, 0.0303], ["C", 0.5531, 0.8493, 0.0237], ["C", 0.8507, 0.9545, 0.0263], ["C", 0.747, 0.2519, 0.0345], ["C", 0.0502, 0.3493, 0.0345], ["C", 0.9511, 0.6494, 0.025], ["C", 0.2537, 0.7462, 0.0262], ["Si", 0.9993, 0.0275, 0.9976], ["Si", 0.2933, 0.1199, 0.0012], ["Si", 0.2005, 0.3969, 0.0071], ["Si", 0.5061, 0.4837, 0.0063], ["Si", 0.4106, 0.7668, 0.9937], ["Si", 0.6989, 0.9307, 0.9919], ["Si", 0.5935, 0.2109, 0.007], ["Si", 0.899, 0.2995, 0.0078], ["Si", 0.8032, 0.5767, 0.9943], ["Si", 0.1126, 0.6772, 0.9948], ["O", 0.3241, 0.4404, 0.3831], ["Ba", 0.0174, 0.0969, 0.6445], ["Ba", 0.8405, 0.7051, 0.7023], ["O", 0.1348, 0.9597, 0.482], ["O", 0.0726, 0.35, 0.3814], ["O", 0.8978, 0.3072, 0.4216], ["O", 0.0127, 0.7013, 0.8588], ["O", 0.9338, 0.1725, 0.9809], ["O", 0.0608, 0.9779, 0.9591], ["Ba", 0.5439, 0.5294, 0.6489], ["O", 0.742, 0.7583, 0.7675], ["O", 0.3242, 0.0379, 0.9644], ["Ba", 0.2967, 0.2134, 0.907], ["Ba", 0.3846, 0.9295, 0.4424], ["Ba", 0.1686, 0.7722, 0.5224], ["Ba", 0.9461, 0.52, 0.4643], ["O", 0.9064, 0.7114, 0.517], ["Ba", 0.7328, 0.2132, 0.918], ["O", 0.6747, 0.4957, 0.708], ["O", 0.8423, 0.8965, 0.6509], ["O", 0.5928, 0.1417, 0.7686], ["O", 0.4839, 0.7584, 0.6884], ["O", 0.974, 0.2818, 0.5946], ["Ba", 0.2696, 0.803, 0.8367], ["O", 0.4579, 0.3741, 0.5631], ["Al", 0.2215, 0.9011, 0.9414], ["O", 0.3008, 0.1428, 0.5789], ["O", 0.9881, 0.6553, 0.3867], ["Al", 0.4216, 0.2552, 0.6008], ["O", 0.0697, 0.6222, 0.7333], ["Ba", 0.7415, 0.3302, 0.5701], ["O", 0.5511, 0.4977, 0.4048], ["Al", 0.2774, 0.9675, 0.5936], ["O", 0.1557, 0.5199, 0.9798], ["O", 0.7625, 0.6466, 0.4131], ["Ba", 0.5185, 0.0699, 0.5345], ["O", 0.0153, 0.2286, 0.704], ["Ba", 0.2195, 0.7734, 0.685], ["O", 0.8406, 0.3709, 0.7994], ["Ba", 0.0484, 0.1419, 0.5365], ["Ba", 0.9257, 0.8954, 0.8992], ["O", 0.3763, 0.8044, 0.9511], ["Ba", 0.6468, 0.6761, 0.5325], ["O", 0.7874, 0.0959, 0.8579], ["Ba", 0.1689, 0.4416, 0.5888], ["Ba", 0.0094, 0.5313, 0.9103], ["O", 0.9693, 0.9743, 0.4053], ["O", 0.6357, 0.087, 0.98], ["Al", 0.6173, 0.5999, 0.4409], ["Ba", 0.4323, 0.0335, 0.7272], ["O", 0.4071, 0.8688, 0.57], ["O", 0.7431, 0.8909, 0.9511], ["O", 0.1074, 0.6032, 0.6416], ["O", 0.502, 0.7239, 0.8484], ["O", 0.58, 0.1688, 0.607], ["O", 0.131, 0.389, 0.5016], ["Ba", 0.9336, 0.7384, 0.6023], ["O", 0.7243, 0.2466, 0.38], ["O", 0.2829, 0.9661, 0.6423], ["Ba", 0.7851, 0.2811, 0.7306], ["O", 0.1127, 0.9231, 0.5763], ["Ba", 0.5497, 0.6208, 0.909], ["O", 0.1896, 0.0569, 0.3825], ["O", 0.7781, 0.128, 0.5125], ["O", 0.2544, 0.7531, 0.3828], ["O", 0.5386, 0.3385, 0.8898], ["O", 0.385, 0.8774, 0.774], ["O", 0.2452, 0.2682, 0.9813], ["Ba", 0.8627, 0.9048, 0.4634], ["O", 0.0761, 0.3104, 0.8823], ["Ba", 0.1323, 0.1944, 0.4436], ["O", 0.7682, 0.6288, 0.9537], ["Ba", 0.9918, 0.1995, 0.827], ["Ba", 0.5207, 0.6495, 0.7525], ["O", 0.5504, 0.3467, 0.9816], ["O", 0.6971, 0.972, 0.4099], ["O", 0.2105, 0.9516, 0.8947], ["Ba", 0.5819, 0.9068, 0.6324], ["Ba", 0.3844, 0.4108, 0.4957], ["O", 0.8603, 0.4223, 0.9798], ["Ba", 0.67, 0.2314, 0.4498], ["O", 0.6763, 0.4903, 0.4775], ["Ba", 0.1611, 0.4201, 0.694], ["O", 0.4607, 0.6093, 0.9805], ["O", 0.6965, 0.6265, 0.5994], ["O", 0.3441, 0.3478, 0.6373], ["O", 0.4132, 0.1679, 0.4759], ["Ba", 0.9374, 0.6123, 0.7947], ["O", 0.517, 0.8351, 0.3826], ["Ba", 0.6359, 0.9196, 0.8128], ["Ba", 0.611, 0.3116, 0.8218], ["O", 0.45, 0.1484, 0.3819], ["O", 0.519, 0.7214, 0.4657], ["O", 0.1103, 0.7416, 0.9535]]}, "structure_after_r2scan": {"lattice_angstrom": [[8.708, 4.354, 0.0], [-4.354, 8.708, 0.0], [0.0, 0.0, 36.017]], "sites_fractional": [["Si", 0.0274, 0.0042, 0.3656], ["Si", 0.3142, 0.1041, 0.356], ["Si", 0.1958, 0.3977, 0.3566], ["Si", 0.4736, 0.487, 0.3646], ["Si", 0.3898, 0.7928, 0.3564], ["Si", 0.6685, 0.9069, 0.369], ["Si", 0.5917, 0.198, 0.3571], ["Si", 0.8967, 0.3, 0.3745], ["Si", 0.826, 0.6212, 0.3706], ["Si", 0.1126, 0.7027, 0.3593], ["C", 0.2523, 0.2496, 0.3286], ["C", 0.3514, 0.9481, 0.3288], ["C", 0.4479, 0.6404, 0.3319], ["C", 0.5415, 0.353, 0.3317], ["C", 0.6447, 0.0446, 0.3318], ["C", 0.7516, 0.7587, 0.3386], ["C", 0.848, 0.4571, 0.3397], ["C", 0.951, 0.1495, 0.3371], ["C", 0.0557, 0.8541, 0.3326], ["C", 0.1515, 0.5523, 0.3298], ["Si", 0.0946, 0.1985, 0.3027], ["Si", 0.1989, 0.9012, 0.3006], ["Si", 0.3004, 0.598, 0.3005], ["Si", 0.4001, 0.3016, 0.3001], ["Si", 0.502, 0.9981, 0.3004], ["Si", 0.6039, 0.6986, 0.3042], ["Si", 0.7014, 0.4042, 0.3051], ["Si", 0.8024, 0.0984, 0.3045], ["Si", 0.8992, 0.8039, 0.3041], ["Si", 0.9943, 0.5005, 0.3037], ["C", 0.15, 0.05, 0.272], ["C", 0.45, 0.15, 0.272], ["C", 0.35, 0.45, 0.272], ["C", 0.65, 0.55, 0.272], ["C", 0.55, 0.85, 0.272], ["C", 0.85, 0.95, 0.272], ["C", 0.75, 0.25, 0.272], ["C", 0.05, 0.35, 0.272], ["C", 0.95, 0.65, 0.272], ["C", 0.25, 0.75, 0.272], ["Si", 0.0, 0.0, 0.2418], ["Si", 0.3, 0.1, 0.2418], ["Si", 0.2, 0.4, 0.2418], ["Si", 0.5, 0.5, 0.2418], ["Si", 0.4, 0.8, 0.2418], ["Si", 0.7, 0.9, 0.2418], ["Si", 0.6, 0.2, 0.2418], ["Si", 0.9, 0.3, 0.2418], ["Si", 0.8, 0.6, 0.2418], ["Si", 0.1, 0.7, 0.2418], ["C", 0.25, 0.25, 0.2116], ["C", 0.35, 0.95, 0.2116], ["C", 0.45, 0.65, 0.2116], ["C", 0.55, 0.35, 0.2116], ["C", 0.65, 0.05, 0.2116], ["C", 0.75, 0.75, 0.2116], ["C", 0.85, 0.45, 0.2116], ["C", 0.95, 0.15, 0.2116], ["C", 0.05, 0.85, 0.2116], ["C", 0.15, 0.55, 0.2116], ["Si", 0.1, 0.2, 0.1813], ["Si", 0.2, 0.9, 0.1813], ["Si", 0.3, 0.6, 0.1813], ["Si", 0.4, 0.3, 0.1813], ["Si", 0.5, 1.0, 0.1813], ["Si", 0.6, 0.7, 0.1813], ["Si", 0.7, 0.4, 0.1813], ["Si", 0.8, 0.1, 0.1813], ["Si", 0.9, 0.8, 0.1813], ["Si", 1.0, 0.5, 0.1813], ["C", 0.15, 0.05, 0.1511], ["C", 0.45, 0.15, 0.1511], ["C", 0.35, 0.45, 0.1511], ["C", 0.65, 0.55, 0.1511], ["C", 0.55, 0.85, 0.1511], ["C", 0.85, 0.95, 0.1511], ["C", 0.75, 0.25, 0.1511], ["C", 0.05, 0.35, 0.1511], ["C", 0.95, 0.65, 0.1511], ["C", 0.25, 0.75, 0.1511], ["Si", 0.0, 0.0, 0.1209], ["Si", 0.3, 0.1, 0.1209], ["Si", 0.2, 0.4, 0.1209], ["Si", 0.5, 0.5, 0.1209], ["Si", 0.4, 0.8, 0.1209], ["Si", 0.7, 0.9, 0.1209], ["Si", 0.6, 0.2, 0.1209], ["Si", 0.9, 0.3, 0.1209], ["Si", 0.8, 0.6, 0.1209], ["Si", 0.1, 0.7, 0.1209], ["C", 0.25, 0.25, 0.0907], ["C", 0.35, 0.95, 0.0907], ["C", 0.45, 0.65, 0.0907], ["C", 0.55, 0.35, 0.0907], ["C", 0.65, 0.05, 0.0907], ["C", 0.75, 0.75, 0.0907], ["C", 0.85, 0.45, 0.0907], ["C", 0.95, 0.15, 0.0907], ["C", 0.05, 0.85, 0.0907], ["C", 0.15, 0.55, 0.0907], ["Si", 0.1004, 0.1975, 0.0624], ["Si", 0.2005, 0.8983, 0.0585], ["Si", 0.3004, 0.6019, 0.0607], ["Si", 0.3991, 0.2977, 0.0631], ["Si", 0.4991, 0.9953, 0.0589], ["Si", 0.6038, 0.7016, 0.0584], ["Si", 0.7017, 0.4019, 0.0625], ["Si", 0.8005, 0.0967, 0.0609], ["Si", 0.8999, 0.8008, 0.0571], ["Si", 0.9987, 0.5041, 0.0605], ["C", 0.1486, 0.0546, 0.0303], ["C", 0.444, 0.1519, 0.0322], ["C", 0.3513, 0.4454, 0.0339], ["C", 0.6584, 0.5458, 0.0304], ["C", 0.5531, 0.8484, 0.0237], ["C", 0.8506, 0.9546, 0.0265], ["C", 0.7474, 0.2515, 0.0341], ["C", 0.0501, 0.3479, 0.0342], ["C", 0.9504, 0.649, 0.0247], ["C", 0.2537, 0.7458, 0.0259], ["Si", 0.9993, 0.0259, 0.9977], ["Si", 0.2938, 0.1175, 0.0012], ["Si", 0.201, 0.3939, 0.0066], ["Si", 0.5057, 0.4826, 0.0064], ["Si", 0.4119, 0.7665, 0.9932], ["Si", 0.699, 0.929, 0.9924], ["Si", 0.594, 0.2102, 0.0064], ["Si", 0.8992, 0.2985, 0.007], ["Si", 0.8014, 0.5763, 0.9939], ["Si", 0.1122, 0.675, 0.9946], ["O", 0.3241, 0.4403, 0.3825], ["Ba", 0.9887, 0.0908, 0.6477], ["Ba", 0.8061, 0.7132, 0.7047], ["O", 0.1287, 0.9352, 0.4833], ["O", 0.0702, 0.3497, 0.3815], ["O", 0.8969, 0.2983, 0.4217], ["O", 0.0157, 0.6769, 0.8589], ["O", 0.9353, 0.1709, 0.9803], ["O", 0.0613, 0.9716, 0.9598], ["Ba", 0.5062, 0.5461, 0.6524], ["O", 0.7192, 0.7781, 0.7694], ["O", 0.3234, 0.0302, 0.9651], ["Ba", 0.2849, 0.1955, 0.9059], ["Ba", 0.3806, 0.9146, 0.4443], ["Ba", 0.1612, 0.7622, 0.5283], ["Ba", 0.9437, 0.506, 0.4655], ["O", 0.8994, 0.6841, 0.5216], ["Ba", 0.7323, 0.1854, 0.9158], ["O", 0.6393, 0.5048, 0.7111], ["O", 0.8095, 0.8939, 0.6515], ["O", 0.5521, 0.1581, 0.7713], ["O", 0.4464, 0.7744, 0.6939], ["O", 0.9517, 0.2648, 0.5957], ["Ba", 0.264, 0.7698, 0.8422], ["O", 0.4436, 0.3632, 0.56], ["Al", 0.2214, 0.8926, 0.9423], ["O", 0.2751, 0.1462, 0.5797], ["O", 0.987, 0.6562, 0.3859], ["Al", 0.3995, 0.2584, 0.6002], ["O", 0.0391, 0.6214, 0.7315], ["Ba", 0.718, 0.3458, 0.5805], ["O", 0.55, 0.5007, 0.4034], ["Al", 0.2521, 0.9741, 0.5959], ["O", 0.1557, 0.5175, 0.9797], ["O", 0.7654, 0.6368, 0.4133], ["Ba", 0.511, 0.0655, 0.537], ["O", 0.9842, 0.2263, 0.7076], ["Ba", 0.1868, 0.7716, 0.6833], ["O", 0.8076, 0.3782, 0.8028], ["Ba", 0.0113, 0.1227, 0.5373], ["Ba", 0.9288, 0.8742, 0.9008], ["O", 0.3791, 0.7996, 0.95], ["Ba", 0.64, 0.6591, 0.532], ["O", 0.7974, 0.0569, 0.8588], ["Ba", 0.1412, 0.4278, 0.586], ["Ba", 0.0051, 0.5124, 0.9115], ["O", 0.9694, 0.9719, 0.4053], ["O", 0.6352, 0.0845, 0.98], ["Al", 0.6195, 0.5897, 0.4407], ["Ba", 0.3818, 0.033, 0.7345], ["O", 0.3853, 0.8743, 0.5742], ["O", 0.7439, 0.8889, 0.9516], ["O", 0.0845, 0.5983, 0.6384], ["O", 0.4834, 0.6231, 0.8416], ["O", 0.554, 0.1705, 0.6096], ["O", 0.1147, 0.3599, 0.5011], ["Ba", 0.9041, 0.734, 0.6031], ["O", 0.7241, 0.2472, 0.3793], ["O", 0.2541, 0.9757, 0.6446], ["Ba", 0.7496, 0.2897, 0.7351], ["O", 0.0897, 0.9197, 0.579], ["Ba", 0.545, 0.5935, 0.9097], ["O", 0.1877, 0.056, 0.382], ["O", 0.7641, 0.0717, 0.5061], ["O", 0.2538, 0.7513, 0.3824], ["O", 0.5336, 0.3166, 0.8901], ["O", 0.3658, 0.8798, 0.784], ["O", 0.2462, 0.265, 0.9808], ["Ba", 0.8556, 0.8755, 0.4615], ["O", 0.0613, 0.2921, 0.8824], ["Ba", 0.1171, 0.1691, 0.4452], ["O", 0.7643, 0.6264, 0.953], ["Ba", 0.9678, 0.1989, 0.8254], ["Ba", 0.4957, 0.6586, 0.759], ["O", 0.5501, 0.3466, 0.9814], ["O", 0.7006, 0.9696, 0.4089], ["O", 0.2121, 0.9381, 0.8952], ["Ba", 0.546, 0.9246, 0.6379], ["Ba", 0.37, 0.3908, 0.4939], ["O", 0.8602, 0.4226, 0.9796], ["Ba", 0.6678, 0.2106, 0.4491], ["O", 0.672, 0.4761, 0.4766], ["Ba", 0.1252, 0.4196, 0.6924], ["O", 0.4616, 0.6081, 0.9805], ["O", 0.679, 0.5936, 0.6014], ["O", 0.3249, 0.3598, 0.6351], ["O", 0.4113, 0.151, 0.4754], ["Ba", 0.9124, 0.6178, 0.7956], ["O", 0.517, 0.8356, 0.3823], ["Ba", 0.6186, 0.9504, 0.8128], ["Ba", 0.562, 0.365, 0.8232], ["O", 0.4506, 0.1486, 0.3814], ["O", 0.5307, 0.7176, 0.4657], ["O", 0.1128, 0.7361, 0.9527]]}, "definitions": "The barrier for holes is the channel's valence edge less the insulator's, and that for electrons is the insulator's conduction edge less the channel's. By our own rule, the glass's valence edge passes over one filled level for every 20 anions, which in oxides usually puts it 0.2 to 0.7 eV under the highest, and with nitrogen can put it further. Its conduction edge passes over up to as many empty levels that are spread over fewer than ten atoms.", "run_times": ["r²SCAN and HSE06 on the channel's crystal in our DFT code (8 atoms): 9 s on 16 vCPUs (AMD EPYC).", "melt, quench and vibrations of the glass with PET-MAD, 6 runs (90 atoms): 2,175 to 2,946 s each on 4 vCPUs (AMD EPYC).", "r²SCAN relaxation of the glass in our DFT code, 6 runs (90 atoms): 245 to 1,020 s each on 16 vCPUs (AMD EPYC, Intel Xeon).", "levels of the glass in our DFT code, once with HSE06 and twice with dielectric-dependent PBE0, 6 runs (90 atoms): 290 to 783 s each on 16 vCPUs (AMD EPYC, Intel Xeon).", "melt and quench of the insulator on the channel with PET-MAD, 10 runs (224 atoms): 1,089 to 1,549 s each on 16 vCPUs (AMD EPYC).", "r²SCAN relaxation of the stack in our DFT code, 10 runs (224 atoms): 145 to 500 s each on 16 vCPUs (AMD EPYC, Intel Xeon)."]}